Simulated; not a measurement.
{"material": "amorphous SiO₂/largely crystalline HfO₂ with an oxide layer of 50% Sn and 50% Sr", "family": "dipole layers between amorphous silica and largely crystalline hafnia", "design": {"dopant": "Sr", "codopant": "Sn", "share": 50}, "added_cations_1e14_per_cm2": {"Sn": 3.63, "Sr": 3.63}, "method": "Learned potentials made this structure. NEP89 quenched the two films, and PET-MAD relaxed them, and then, with every mass set to 25 u, melted the middle of the stack at 5000 K, held it at 3200 K for 4.5 ps, cooled it to 1400 K in 9 ps and then to 100 K, and relaxed it. r²SCAN at 500 eV (PAW, Γ point, dipole correction) then relaxed it for up to 12 steps, towards 0.12 eV/Å. Atoms tagged 0 stayed where the potentials put them, and those tagged 2 moved as one body. The undoped stacks' and crystalline oxides' values were calculated beforehand in the DFT code, with the same PAW files. A threshold shift is the vacuum step of a blank, which is the same stack with a layer of HfO₂, less this stack's.", "check_against_measurements": "This method missed its check: for six elements, differences between mean shifts were 0.32 V off, where 0.25 was allowed and predicting no change gives 0.44. That supports a large change's direction, and not its size. The other quantities are unchecked. No measured shift was compared for Sn. Measured with Sr alone, in other stacks: the most negative of five caps of unknown dose (Kirsch et al., Applied Physics Letters, 2008), whose shifts were 0.25 to 0.6 V in size (Sivasubramani et al., VLSI Symposium 2007).", "limits": "There is no silicon channel, gate metal or fixed charge, and the layer was put at the interface by hand. The potentials have no explicit long-range electrostatics. PET-MAD's energies favour large dipoles more than r²SCAN's do, so it probably exaggerates differences between layers. The slab's free faces can set its gap. The melt's height is fixed by an assumed volume for each oxide, which the added thickness mostly repeats.", "note": "This is one small glass. Its step scatters from glass to glass by 0.6 to 1.2 V, depending on the layer, so only the mean of many is a prediction. A state's shares are as the DFT code divides it among the atoms, and another division would give other shares.", "zero_of_the_shifts": "The blank only adds HfO₂ to HfO₂, which should shift nothing, yet its vacuum step lies 0.26 ± 0.05 V from that of the stack with no layer, for an unknown cause. So the zero of these shifts is unsure by about that much, and those from the blank were mostly more negative than the measured ones.", "threshold_shift_of_all_cells_V": {"mean": -0.624, "standard_error": 0.077, "cells": 123, "mean_from_the_stack_with_no_layer": -0.378}, "r2SCAN": {"vacuum_step_hafnia_less_silica_eV": -0.808, "slab_gap_eV": 3.076, "highest_filled_state_shares": {"Si": 0.0, "O": 0.95, "Hf": 0.04, "Sr": 0.0, "Sn": 0.0}, "lowest_empty_state_shares": {"Si": 0.05, "O": 0.57, "Hf": 0.0, "Sr": 0.0, "Sn": 0.37}, "threshold_shift_V": -0.7, "largest_force_left_eV_per_angstrom": 0.28, "dopants": {"Sn": {"effective_coordination_number": 4.94, "oxygen_bond_angstrom": 2.016, "share_of_its_oxygens_on_Si": 0.33, "share_of_its_oxygens_on_Hf": 0.56}, "Sr": {"effective_coordination_number": 5.28, "oxygen_bond_angstrom": 2.51, "share_of_its_oxygens_on_Si": 0.35, "share_of_its_oxygens_on_Hf": 0.65}}, "Si_O_Si_bridges": 42, "oxygens_on_one_Si": 12, "O_O_bonds": 0}, "structure_from_the_learned_potentials": {"cell_angstrom": [10.5, 10.5, 29.0], "elements": "Si O O O O O O Si O Si O O Si O Si Si O O O O O O O Si O Si Si Si O Si O O Si O Si O O O Si Si O O O O O O Si Si O O O O O O Si Si O O O O O Si Si O O O O Si O Si O Si O Hf Hf O Hf Hf Hf O O Hf Hf O O Hf Hf O Hf O O O O O O O Hf O Hf Hf O O O Hf O O O O O O Hf O O Hf O O O Hf O O O Hf O O O Hf O Hf O O O O O O O Hf Hf O Hf Hf O O O O Sr O O Sr O O Sr Sn O Sn O O O O O Sn Sr O O Sn", "tags": "00010101010100010110011010101001110000010110100111100011001011001011111012222121222122121121212221111221221122111111122222211221112121211221211111111111111111111111", "positions_angstrom": [[4.192, 7.309, 6.134], [10.113, 2.678, 6.81], [5.676, 0.878, 5.012], [8.984, 3.922, 11.749], [7.445, 2.252, 6.517], [6.548, 4.846, 12.363], [2.158, 2.069, 6.288], [5.137, 4.245, 12.912], [2.629, 6.923, 5.906], [1.769, 1.704, 12.263], [1.363, 6.406, 8.235], [1.507, 8.653, 9.569], [7.486, 5.762, 8.468], [6.693, 7.176, 8.355], [5.198, 10.013, 5.831], [8.18, 0.322, 9.647], [8.448, 8.192, 6.267], [7.674, 5.329, 10.005], [8.628, 6.438, 12.36], [10.499, 6.681, 5.867], [5.989, 3.708, 5.144], [2.356, 2.372, 10.906], [0.064, 7.048, 10.865], [3.377, 1.341, 7.084], [0.249, 7.855, 13.506], [1.363, 6.176, 6.607], [1.06, 8.632, 14.805], [5.959, 2.256, 5.894], [6.056, 9.068, 12.341], [1.162, 3.162, 6.97], [6.44, 9.789, 6.852], [0.564, 2.6, 12.808], [1.299, 7.045, 9.739], [9.097, 10.366, 10.918], [8.837, 1.728, 7.115], [5.156, 6.067, 5.774], [8.263, 9.516, 8.67], [6.666, 4.734, 7.514], [5.213, 7.354, 8.972], [10.065, 3.844, 12.962], [4.788, 8.552, 5.228], [4.474, 0.379, 11.594], [4.854, 6.14, 9.947], [4.737, 2.256, 6.994], [6.686, 0.394, 10.276], [1.644, 3.34, 8.526], [6.424, 5.077, 5.92], [5.652, 9.839, 10.986], [5.399, 2.582, 12.994], [2.969, 1.756, 13.37], [3.988, 4.588, 11.834], [8.926, 6.031, 7.785], [8.643, 1.626, 8.722], [3.774, 10.405, 6.5], [4.493, 1.215, 12.998], [7.924, 5.155, 11.593], [4.245, 7.67, 7.732], [7.83, 5.786, 5.42], [5.17, 8.753, 9.868], [1.404, 4.589, 6.284], [0.395, 5.276, 12.972], [10.249, 6.707, 12.458], [8.938, 6.659, 6.274], [8.978, 0.225, 6.502], [0.514, 10.127, 15.115], [2.813, 1.052, 8.581], [2.372, 6.191, 10.557], [1.839, 2.013, 9.424], [0.508, 1.14, 9.522], [3.822, 6.078, 11.217], [7.708, 5.355, 15.679], [8.029, 9.513, 7.06], [7.871, 8.583, 16.524], [9.569, 1.441, 23.561], [4.321, 9.274, 22.46], [0.822, 7.835, 23.985], [6.07, 1.439, 23.562], [9.676, 0.46, 19.9], [9.569, 6.69, 23.56], [4.423, 6.812, 20.077], [2.571, 8.158, 22.168], [7.819, 9.277, 22.464], [2.57, 6.687, 23.557], [4.358, 4.275, 20.301], [0.817, 5.395, 23.927], [0.82, 4.024, 22.459], [9.547, 5.749, 19.819], [7.815, 5.397, 23.934], [2.518, 0.348, 19.824], [9.686, 1.942, 18.427], [7.821, 2.589, 23.988], [4.831, 0.226, 14.238], [6.07, 2.91, 22.172], [0.694, 3.739, 16.624], [7.821, 7.838, 23.988], [4.319, 7.836, 23.986], [7.818, 4.027, 22.462], [0.701, 4.306, 20.195], [7.931, 8.378, 18.643], [6.05, 0.417, 19.854], [9.117, 4.561, 18.217], [2.57, 2.907, 22.167], [4.318, 2.586, 23.986], [4.349, 8.271, 18.698], [7.815, 0.148, 23.936], [9.558, 0.188, 21.977], [2.693, 9.514, 18.195], [0.859, 9.486, 20.198], [0.822, 2.586, 23.985], [2.565, 0.183, 21.975], [2.647, 5.684, 19.843], [6.05, 6.971, 18.014], [2.759, 6.977, 18.158], [4.309, 2.93, 18.501], [2.654, 8.798, 14.405], [0.898, 1.557, 20.217], [7.78, 4.265, 20.327], [0.82, 9.274, 22.459], [9.569, 8.162, 22.172], [6.065, 0.187, 21.976], [0.817, 0.145, 23.929], [4.32, 4.025, 22.459], [2.566, 5.433, 21.975], [7.882, 9.534, 20.317], [5.24, 7.634, 15.177], [6.07, 6.687, 23.561], [6.064, 5.436, 21.974], [6.092, 5.569, 19.816], [7.749, 6.814, 20.004], [0.909, 6.792, 19.897], [4.32, 0.144, 23.932], [6.038, 4.23, 18.288], [6.071, 8.16, 22.173], [4.268, 1.481, 19.986], [9.558, 5.437, 21.975], [7.75, 2.928, 18.665], [0.917, 8.149, 18.313], [9.57, 2.911, 22.172], [2.57, 1.438, 23.559], [4.547, 8.609, 13.645], [4.32, 5.394, 23.93], [1.398, 0.139, 12.114], [6.08, 1.73, 18.241], [2.406, 1.672, 18.19], [2.73, 0.743, 15.846], [9.609, 9.698, 18.284], [9.276, 3.599, 14.326], [6.072, 3.06, 15.508], [6.041, 9.47, 18.445], [4.263, 9.479, 20.326], [2.826, 5.052, 15.994], [0.924, 3.006, 18.613], [4.01, 2.888, 16.524], [6.806, 7.005, 16.114], [7.82, 1.497, 20.091], [4.773, 4.741, 14.376], [4.016, 7.195, 12.348], [2.639, 4.289, 18.404], [9.582, 7.166, 18.314], [9.288, 4.192, 16.213], [9.024, 0.268, 16.191], [8.099, 2.621, 16.596], [0.944, 7.791, 16.218], [0.46, 9.975, 10.537]]}, "structure_after_r2SCAN": {"cell_angstrom": [10.5, 10.5, 29.0], "elements": "Si O O O O O O Si O Si O O Si O Si Si O O O O O O O Si O Si Si Si O Si O O Si O Si O O O Si Si O O O O O O Si Si O O O O O O Si Si O O O O O Si Si O O O O Si O Si O Si O Hf Hf O Hf Hf Hf O O Hf Hf O O Hf Hf O Hf O O O O O O O Hf O Hf Hf O O O Hf O O O O O O Hf O O Hf O O O Hf O O O Hf O O O Hf O Hf O O O O O O O Hf Hf O Hf Hf O O O O Sr O O Sr O O Sr Sn O Sn O O O O O Sn Sr O O Sn", "tags": "00010101010100010110011010101001110000010110100111100011001011001011111012222121222122121121212221111221221122111111122222211221112121211221211111111111111111111111", "positions_angstrom": [[4.192, 7.309, 6.134], [10.113, 2.678, 6.81], [5.676, 0.878, 5.012], [9.008, 3.722, 11.519], [7.445, 2.252, 6.517], [6.65, 4.698, 12.349], [2.158, 2.069, 6.288], [5.289, 4.122, 12.966], [2.629, 6.923, 5.906], [1.854, 1.594, 12.154], [1.363, 6.406, 8.235], [1.535, 8.544, 9.683], [7.486, 5.762, 8.468], [6.693, 7.176, 8.355], [5.198, 10.013, 5.831], [8.204, 0.315, 9.652], [8.448, 8.192, 6.267], [7.649, 5.294, 9.984], [8.718, 6.198, 12.358], [10.499, 6.681, 5.867], [5.989, 3.708, 5.144], [2.451, 2.366, 10.864], [0.013, 6.771, 10.718], [3.377, 1.341, 7.084], [0.444, 7.514, 13.304], [1.363, 6.176, 6.607], [1.136, 8.119, 14.724], [5.959, 2.256, 5.894], [6.11, 9.03, 12.311], [1.162, 3.162, 6.97], [6.44, 9.789, 6.852], [0.507, 2.293, 12.606], [1.324, 6.927, 9.754], [9.137, 10.337, 10.912], [8.837, 1.728, 7.115], [5.156, 6.067, 5.774], [8.263, 9.516, 8.67], [6.666, 4.734, 7.514], [5.213, 7.354, 8.972], [10.085, 3.592, 12.732], [4.788, 8.552, 5.228], [4.49, 0.34, 11.523], [4.858, 6.101, 9.92], [4.737, 2.256, 6.994], [6.724, 0.38, 10.296], [1.644, 3.34, 8.526], [6.424, 5.077, 5.92], [5.685, 9.802, 10.971], [5.421, 2.465, 12.972], [2.989, 1.726, 13.306], [4.077, 4.583, 11.998], [8.926, 6.031, 7.785], [8.643, 1.626, 8.722], [3.774, 10.405, 6.5], [4.489, 1.115, 12.944], [7.988, 4.993, 11.522], [4.245, 7.67, 7.732], [7.83, 5.786, 5.42], [5.178, 8.746, 9.846], [1.404, 4.589, 6.284], [0.503, 4.952, 12.71], [10.343, 6.405, 12.314], [8.938, 6.659, 6.274], [8.978, 0.225, 6.502], [0.406, 9.51, 15.077], [2.813, 1.052, 8.581], [2.392, 6.044, 10.563], [1.852, 2.014, 9.415], [0.535, 1.124, 9.568], [3.856, 5.998, 11.213], [7.58, 4.34, 15.843], [8.029, 9.513, 7.06], [7.799, 7.345, 16.226], [9.541, 0.312, 23.267], [4.293, 8.145, 22.166], [0.795, 6.706, 23.691], [6.042, 0.31, 23.268], [9.624, -0.678, 19.614], [9.541, 5.561, 23.266], [4.353, 5.73, 19.805], [2.543, 7.029, 21.874], [7.791, 8.148, 22.169], [2.543, 5.558, 23.263], [4.326, 3.171, 20.001], [0.789, 4.266, 23.633], [0.792, 2.895, 22.165], [9.533, 4.67, 19.57], [7.787, 4.268, 23.64], [2.517, -0.714, 19.556], [9.641, 0.784, 18.138], [7.793, 1.46, 23.693], [4.791, 0.099, 14.157], [6.043, 1.781, 21.878], [0.69, 2.614, 16.316], [7.794, 6.709, 23.694], [4.292, 6.706, 23.692], [7.791, 2.898, 22.168], [0.66, 3.212, 19.974], [7.955, 7.252, 18.254], [6.028, -0.725, 19.549], [9.29, 3.363, 18.04], [2.542, 1.778, 21.872], [4.29, 1.457, 23.692], [4.282, 7.185, 18.395], [7.787, -0.981, 23.642], [9.53, -0.941, 21.682], [2.648, 8.445, 17.998], [0.802, 8.395, 19.912], [0.795, 1.457, 23.691], [2.538, -0.946, 21.681], [2.566, 4.64, 19.612], [5.666, 5.779, 17.57], [2.636, 5.902, 17.883], [4.262, 1.889, 18.286], [2.696, 8.547, 14.396], [0.856, 0.457, 19.92], [7.752, 3.164, 20.036], [0.793, 8.145, 22.165], [9.541, 7.033, 21.878], [6.038, -0.942, 21.682], [0.789, -0.984, 23.635], [4.292, 2.896, 22.165], [2.539, 4.304, 21.68], [7.875, 8.401, 20.0], [5.32, 7.364, 14.977], [6.042, 5.558, 23.267], [6.036, 4.307, 21.68], [6.015, 4.482, 19.509], [7.668, 5.684, 19.555], [0.855, 5.734, 19.702], [4.293, -0.985, 23.637], [6.05, 3.108, 18.036], [6.043, 7.031, 21.878], [4.264, 0.386, 19.717], [9.53, 4.308, 21.681], [7.742, 1.817, 18.417], [0.874, 7.146, 18.095], [9.542, 1.782, 21.878], [2.542, 0.309, 23.265], [4.586, 8.471, 13.626], [4.292, 4.264, 23.636], [1.599, 0.004, 12.025], [6.054, 0.63, 17.94], [2.418, 0.67, 17.951], [2.417, 0.392, 15.525], [9.565, 8.573, 17.972], [9.276, 3.411, 14.073], [6.069, 2.327, 15.461], [6.03, 8.31, 18.156], [4.267, 8.392, 20.045], [2.702, 4.252, 15.972], [0.829, 1.931, 18.368], [3.949, 2.182, 16.311], [6.477, 5.942, 15.716], [7.785, 0.381, 19.815], [5.129, 4.57, 14.522], [4.029, 7.186, 12.249], [2.522, 3.236, 18.214], [9.629, 6.023, 17.999], [9.278, 3.249, 16.021], [8.781, -0.802, 15.93], [8.139, 1.621, 16.272], [1.013, 7.056, 15.953], [0.493, 9.925, 10.534]]}, "run_times": ["melt and quench of 2 cells with the learned potential PET-MAD, 64 runs (164 atoms): 2,154 to 6,388 s each on 4 vCPUs (AMD EPYC, Intel Xeon).", "r²SCAN relaxation, 127 runs (164 atoms): 113 to 1,072 s each on 16 vCPUs (AMD EPYC, Intel Xeon).", "HSE06 single point, 3 runs (164 atoms): 432 to 1,224 s each on 16 vCPUs (AMD EPYC, Intel Xeon)."]}